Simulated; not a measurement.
{"formula": "Sc2V2Ge2N", "space_group": "I4/mmm", "property": "altermagnetism and spin splitting", "method": {"name": "r²SCAN", "program": "dft", "known_error": "Its classing of a given order agreed with a second analysis for all 137 antiferromagnets in our tests, so it is as sure as the calculated order and structure."}, "notes": ["In the calculated order, spins are opposed in half of the V–V pairs at 2.82 Å and in all at 3.98 Å. The real crystal's pattern can be another.", "The remaining notes are on the crystal's structure and ground state.", "r²SCAN can give a metal moments that are too large, or that the real one lacks, and can choose the wrong order."], "caution": "The crystal's structure or ground state is in some doubt; see the notes after the results.", "values": {"is_altermagnet": false, "largest_spin_moment_within_a_sphere_μB": 1.28, "best_other_order_less_best_altermagnet_meV_per_magnetic_atom": -37}, "structure": {"cell": {"a": 3.984, "c": 13.903}, "sites": [["Sc", "4e", 0, 0, 0.1603], ["V", "4c", 0, 0.5, 0], ["Ge", "4e", 0, 0, 0.3648], ["N", "2a", 0, 0, 0]], "relaxed_in": "r²SCAN", "starting_structure": "a calculated one from the Alexandria database"}, "ground_state": {"method": "r²SCAN", "program": "dft", "energy_above_hull_meV_per_atom": 50, "magnetic_order": "antiferromagnetic"}, "notes_on_the_results": {"notes": ["It isn't an altermagnet, since a translation takes one spin's atoms to the other's, which makes the two spins' bands the same at every k-point. Of the orders that were searched, the best altermagnet lies 37 meV per V higher. That compares the best order of each sort on the structure and k-points of the search's rougher runs, and so leaves out what each gains by relaxing.", "The remaining notes are on the crystal's structure and ground state.", "In its magnetic order, a distortion strains the crystal by up to 0.7%, which is averaged out in the structure that is given."]}}